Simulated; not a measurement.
{"formula": "C2H2ClN3", "space_group": "Pca2_1", "property": "band gap", "method": {"name": "HSE06, without phonons or spin–orbit coupling, but for the values that name the coupling", "program": "dft", "known_error": "In our tests on crystals of molecules or rare-gas atoms, HSE06's gap was 2 to 4.6 eV narrower than our G₀W₀'s and 3.8 narrower than one measured band gap, though 0.3 above one edge of absorption."}, "notes": ["Coordinates of k are in the reciprocal axes of the conventional cell."], "structure": {"cell": {"a": 10.637, "b": 3.585, "c": 9.777}, "sites": [["C", "4a", 0.1307, 0.2352, 0], ["C", "4a", 0.2113, 0.0101, 0.403], ["H", "4a", 0.1202, 0.8928, 0.379], ["H", "4a", 0.2093, 0.0784, 0.703], ["N", "4a", 0.0994, 0.2458, 0.8696], ["N", "4a", 0.2028, 0.0987, 0.8093], ["N", "4a", 0.2455, 0.0923, 0.0272], ["Cl", "4a", 0.0341, 0.395, 0.1257]], "relaxed_in": "r²SCAN+rVV10", "starting_structure": "a measured one from the Crystallography Open Database"}, "values": {"band_gap_eV": 6.0, "gap_type": "indirect", "valence_top_at": "Γ", "conduction_bottom_at": "zone-boundary point k = (0, 0.5, 0)", "least_direct_gap_eV": 6.07, "least_direct_gap_at": "zone-boundary point k = (0, 0.5, 0)", "band_gap_with_spin_orbit_eV": 6.0}, "ground_state": {"method": "r²SCAN+rVV10", "program": "dft", "energy_above_hull_meV_per_atom": 265, "band_gap_eV": 4.97, "magnetic_order": "none"}, "notes_on_the_results": {"notes": ["Spin–orbit coupling doesn't change the gap in r²SCAN on this structure, and so is taken not to change HSE06's.", "The remaining notes are on the crystal's structure and ground state.", "Its volume ends 7% smaller than in the measured structure from which it began. The calculation leaves out thermal and zero-point expansion."]}, "run_times": {"this_property": ["HSE06 single point with band energies (32 atoms, 12 k-points, bands at 4 k-points): 23 s on 16 vCPUs (AMD EPYC).", "r²SCAN single point (32 atoms, 32 k-points): 12 s on 4 vCPUs (AMD EPYC).", "r²SCAN single point (32 atoms, 108 k-points): 11 s on 16 vCPUs (AMD EPYC).", "r²SCAN single point with band energies (32 atoms, 32 k-points, bands at 66 k-points): 16 s on 16 vCPUs (AMD EPYC).", "r²SCAN single point with band energies (32 atoms, 32 k-points, bands at 8 k-points): 17 s on 4 vCPUs (AMD EPYC).", "r²SCAN+SOC single point with band energies (32 atoms, 32 k-points, with a search for the band edges over many further k-points): 87 s on 16 vCPUs (AMD EPYC).", "Together these used 38 vCPU-minutes.", "Of these, the runs added for a study of the band edges with spin–orbit coupling (methods run: r²SCAN, r²SCAN+SOC) used 32 vCPU-minutes.", "A calculation may also rest on runs that weren't added for it."]}}